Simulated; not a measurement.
{"formula": "Y4BiTe3", "space_group": "Cmmm", "property": "electric field gradients and quadrupole couplings", "method": {"name": "r²SCAN+rVV10", "program": "dft", "known_error": "In our tests on 74 crystals, 83 quadrupole couplings of various elements lay typically 10% from the measured ones, and within 25% four times in five, though small ones can be far off."}, "notes": ["The gradients are for atoms at rest. Vzz is the tensor's principal value of largest size. A coupling is the size of eQVzz/h, for the isotope's tabulated quadrupole moment Q (Stone, IAEA, INDC(NDS)-0833, 2021, and for Bi arXiv:2503.19488). A site's number counts its element's sites in the structure's order. The gradients are calculated with harder PAW data than usual, which can change the gradients at elements other than Bi by about a tenth.", "Spin–orbit coupling is left out, which can move the gradients at and beside Bi and Te. In our tests it moved some heavy elements' by next to nothing, and Bi's in Bi₂Se₃ by over half."], "caution": "Some of these results are doubtful; see the notes after them.", "structure": {"cell": {"a": 8.721, "b": 12.363, "c": 4.372}, "sites": [["Y", "4g", 0.25, 0, 0], ["Y", "4j", 0, 0.2495, 0.5], ["Bi", "2c", 0.5, 0, 0.5], ["Te", "2d", 0, 0, 0.5], ["Te", "4e", 0.25, 0.25, 0]], "relaxed_in": "r²SCAN+rVV10", "starting_structure": "a calculated one from the Alexandria database"}, "values": {"sites": {"Y1": {"Vzz_1e21_V_per_m2": 1.83, "asymmetry": 0.05}, "Y2": {"Vzz_1e21_V_per_m2": -1.58, "asymmetry": 0.03}, "Bi": {"Vzz_1e21_V_per_m2": -2.36, "asymmetry": 0.6, "Vzz_axis": "along c", "isotope": "209Bi", "quadrupole_coupling_size_MHz": 24.1, "highest_NQR_line_MHz": 3.9}, "Te1": {"Vzz_1e21_V_per_m2": -1.67, "asymmetry": 0.15}, "Te2": {"Vzz_1e21_V_per_m2": -1.7, "asymmetry": 0.7}}}, "ground_state": {"method": "r²SCAN+rVV10", "program": "dft", "energy_above_hull_meV_per_atom": 18, "magnetic_order": "none"}, "notes_on_the_results": {"notes": ["At Bi, a coarser mesh of k-points changes the gradient by 17%.", "By Löwdin's projections, Bi's p orbital along the axis of Vzz holds 1.33 electrons, and the two across it 1.33 each on average. These counts move charge from anions to cations, so they compare only between sites with like neighbours, and to about 0.03 electron. In our tests an imbalance of under 0.2 electron followed the gradient poorly.", "At Y1, Y2, Te1 and Te2, a coarser mesh of k-points may change the gradient by up to a quarter, or by 0.04 × 10²¹ V/m² where it is small."]}, "run_times": {"this_property": ["r²SCAN+rVV10 single point with electric field gradients, 2 runs (8 atoms, 800 eV cutoff): 30 s (864 k-points) and 72 s (1,920 k-points) on 16 vCPUs (AMD EPYC).", "r²SCAN+rVV10 single point (8 atoms, 384 k-points): 13 s on 16 vCPUs (AMD EPYC).", "Together these used 31 vCPU-minutes."]}}